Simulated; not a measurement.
{"formula": "Ce3Cu4Sn4", "space_group": "Immm", "property": "Bader charges", "method": {"name": "r²SCAN, with Bader's analysis of the density", "program": "our DFT code", "known_error": "In our tests on over 100 crystals, our DFT code's and VASP's mean charges of an element differed by 0.01 e in the median, and by about 0.3 e at most, in perchlorates, where our DFT code's match a calculation with all the electrons."}, "notes": ["Sites are numbered by element in the order of the structure's list, and are given only where an element's atoms differ by 0.05 e or more.", "A Bader charge is not an oxidation state: in a salt it's usually smaller, and in an alloy it also counts how the atoms share the space.", "Our own script averages the atoms' charges, and gives any maximum of the density on a bond between two like atoms of a non-metal or metalloid to those atoms.", "Electrons between the atoms, as in an electride, count as an atom's unless the density has a maximum there.", "The values leave out spin–orbit coupling.", "The remaining notes are on the crystal's structure and ground state.", "r²SCAN leaves the 4f electron of trivalent Ce at the Fermi level, which can make an insulator a metal. A partly filled 4f shell has several states in r²SCAN, and a calculation can end in one that is up to 0.1 eV per atom above the lowest.", "r²SCAN can give a metal moments that are too large, or that the real one lacks, and can choose the wrong order."], "caution": "The crystal's structure or ground state is in some doubt; see the notes after the results.", "values": {"mean_charges_e": {"Ce": 1.4, "Cu": -0.32, "Sn": -0.73}, "charges_of_unlike_sites_e": {"Ce1": 1.36, "Ce2": 1.43, "Sn1": -0.9, "Sn2": -0.56}, "mean_basin_volumes_Å3": {"Ce": 22.2, "Cu": 16.8, "Sn": 27.4}}, "structure": {"cell": {"a": 4.618, "b": 6.99, "c": 15.083}, "sites": [["Ce", "2a", 0, 0, 0], ["Ce", "4j", 0.5, 0, 0.3651], ["Cu", "8l", 0, 0.3191, 0.3333], ["Sn", "4h", 0, 0.1998, 0.5], ["Sn", "4i", 0, 0, 0.2166]], "relaxed_in": "r²SCAN", "starting_structure": "a calculated one from the Materials Project"}, "ground_state": {"method": "r²SCAN", "program": "our DFT code", "energy_above_hull_meV_per_atom": 0, "magnetic_order": "antiferromagnetic", "kind_of_order_is_decided_in_this_method": false}, "notes_on_the_results": {"notes": ["The remaining notes are on the crystal's structure and ground state.", "The magnetic order is undecided, since the lowest states are too close to rank with confidence.", "In its magnetic order, a distortion shifts atoms by up to 0.01 Å, which is averaged out in the structure that is given."]}, "run_times": {"this_property": ["Our DFT code, r²SCAN single point with Bader charges, with its SCF unconverged (22 atoms, 6×6×6 k-mesh, spin-polarised): 18 min on 16 vCPUs (AMD EPYC).", "Our DFT code, r²SCAN single point with Bader charges (22 atoms, 6×6×6 k-mesh, spin-polarised): 75 min on 32 vCPUs (AMD EPYC).", "Together these used 45 vCPU-hours."]}}